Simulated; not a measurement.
{"material": "amorphous Ta₀.₉La₀.₁O₂.₄ on Si", "family": "amorphous insulators on silicon, germanium and other cubic channels", "design": {"channel": "Si", "host": "Ta", "guest": "La", "share": 0.1, "nitrogen": 0}, "what": "one cell of amorphous Ta₀.₉La₀.₁O₂.₄", "formula": "La3Ta27O72", "method": "Quenched from the melt with the learned potential PET-MAD, which also gave the vibrations, and relaxed with its cell in r²SCAN (our DFT code). The gap with vibrations is from one snapshot, so its difference from the gap at rest is noisy. A gap is at Γ. It passes over one filled level for every 20 anions, and up to as many empty ones that are spread over fewer than ten atoms. The optical permittivity is from r²SCAN in VASP.", "check_against_measurements": {"summary": "This method failed its check, against internal photoemission from one group on 12 channels and photoemission from seven groups on silicon. Between channels, a change in the insulator's conduction edge over the channel's valence edge was 0.68 eV off (root mean square), where 0.5 was allowed and predicting no change gives 0.70. A change of insulator was 0.69 eV off for electrons, against 0.64, and 0.87 for holes, against 0.92. Without silica, both were about twice as far off as predicting no change. Against internal photoemission, the conduction edges of insulators other than silica lay 0.5 eV too low on silicon, on average, and 0.5 eV too high on germanium. Barriers for holes were 0.7 eV too high on average, and Al₂O₃'s and HfO₂'s on silicon 0.9 to 2.3 eV too high. Nine of the alloy channels weren't compared, SiGe among them. The channel's gap, which the barrier for electrons subtracts, is unchecked, as are the density, the permittivity and the bonds.", "properties": {}}, "caveats": ["By our own rule, a cell is partly crystallised if its cations' strongest Bragg peak is over half a perfect crystal's. Glassy ones have 0.15 to 0.4 of it, and some lie between.", "The hybrid's gaps of these glasses can miss those of real films by about 2 eV either way. Silica's is 9.9 eV against a measured 8.9 (Afanas'ev and Stesmans, 2000)."], "quench_ps": 14.1, "partly_crystallised": false, "density_g_cm3": 7.146, "optical_permittivity_zz": 4.0, "gap_ev": {"r2scan": 4.098, "hse06": 5.171, "dielectric_dependent_pbe0": 5.939, "dielectric_dependent_pbe0_with_vibrations": 5.612}, "cations": {"La": {"anions_around": 7.0, "median_bond_angstrom": 2.527}, "Ta": {"anions_around": 5.556, "median_bond_angstrom": 1.957}}, "largest_force_left_ev_angstrom": 0.034, "structure_from_learned_potential": {"lattice_angstrom": [[11.449, 0.0, 0.0], [0.0, 11.449, 0.0], [0.0, 0.0, 11.449]], "sites_fractional": [["O", 0.2919, 0.0377, 0.8275], ["Ta", 0.4232, 0.9297, 0.1797], ["Ta", 0.99, 0.0984, 0.8062], ["O", 0.2647, 0.4378, 0.3388], ["Ta", 0.2653, 0.0842, 0.6571], ["O", 0.8867, 0.812, 0.9852], ["O", 0.692, 0.6871, 0.3487], ["Ta", 0.81, 0.9085, 0.5968], ["O", 0.5517, 0.3524, 0.7798], ["O", 0.0539, 0.8105, 0.3393], ["Ta", 0.5163, 0.1563, 0.2993], ["O", 0.3545, 0.3432, 0.9244], ["O", 0.254, 0.9117, 0.1668], ["O", 0.9131, 0.212, 0.897], ["O", 0.8905, 0.6406, 0.815], ["Ta", 0.5548, 0.7855, 0.9338], ["O", 0.2525, 0.178, 0.5183], ["O", 0.554, 0.618, 0.5558], ["Ta", 0.5849, 0.6903, 0.2296], ["O", 0.6272, 0.3995, 0.5243], ["O", 0.7904, 0.4212, 0.897], ["Ta", 0.6445, 0.406, 0.1485], ["O", 0.5054, 0.5701, 0.3323], ["O", 0.444, 0.6429, 0.1257], ["O", 0.1086, 0.1555, 0.7133], ["O", 0.4241, 0.268, 0.3739], ["O", 0.4284, 0.058, 0.6204], ["O", 0.3853, 0.3902, 0.5871], ["O", 0.4988, 0.1334, 0.9338], ["O", 0.1201, 0.0354, 0.36], ["Ta", 0.8461, 0.6429, 0.6553], ["O", 0.6938, 0.8969, 0.4841], ["Ta", 0.6362, 0.4772, 0.8472], ["O", 0.6436, 0.2463, 0.2439], ["O", 0.2717, 0.6711, 0.2831], ["O", 0.7305, 0.5063, 0.7079], ["O", 0.4843, 0.8248, 0.2839], ["Ta", 0.5536, 0.9691, 0.5582], ["O", 0.8012, 0.5617, 0.5131], ["Ta", 0.9888, 0.6869, 0.9399], ["O", 0.1859, 0.2429, 0.2507], ["O", 0.7214, 0.4371, 0.316], ["O", 0.6031, 0.3932, 0.992], ["O", 0.8074, 0.3438, 0.1255], ["O", 0.9294, 0.3807, 0.6377], ["Ta", 0.8322, 0.2922, 0.2984], ["Ta", 0.1907, 0.0792, 0.2124], ["O", 0.0972, 0.7422, 0.0763], ["O", 0.034, 0.4028, 0.8356], ["Ta", 0.9346, 0.3791, 0.9616], ["Ta", 0.3793, 0.3958, 0.7637], ["O", 0.8787, 0.0114, 0.7214], ["Ta", 0.9632, 0.9906, 0.3151], ["O", 0.8516, 0.9, 0.2176], ["O", 0.2008, 0.9393, 0.6244], ["Ta", 0.3485, 0.1753, 0.9173], ["O", 0.5694, 0.074, 0.424], ["O", 0.9686, 0.5407, 0.0121], ["Ta", 0.2963, 0.3299, 0.4693], ["O", 0.5431, 0.0432, 0.1685], ["O", 0.7382, 0.7641, 0.6719], ["O", 0.9314, 0.786, 0.5963], ["O", 0.028, 0.5962, 0.6313], ["O", 0.3612, 0.0643, 0.2767], ["Ta", 0.3681, 0.5259, 0.2151], ["Ta", 0.1224, 0.7045, 0.2345], ["O", 0.1129, 0.7334, 0.8492], ["O", 0.0479, 0.0256, 0.1567], ["La", 0.6828, 0.1188, 0.8554], ["O", 0.91, 0.9723, 0.4727], ["Ta", 0.6479, 0.5393, 0.4396], ["Ta", 0.4447, 0.6845, 0.657], ["O", 0.8801, 0.1315, 0.288], ["La", 0.1311, 0.7739, 0.5464], ["Ta", 0.7801, 0.9004, 0.0707], ["Ta", 0.1201, 0.3948, 0.2157], ["O", 0.4659, 0.5501, 0.7687], ["O", 0.2969, 0.6674, 0.606], ["O", 0.6395, 0.8041, 0.1055], ["O", 0.332, 0.2302, 0.746], ["Ta", 0.0791, 0.4472, 0.6744], ["O", 0.9785, 0.3577, 0.308], ["O", 0.4556, 0.7817, 0.8032], ["Ta", 0.7695, 0.3516, 0.6034], ["O", 0.7408, 0.2302, 0.6974], ["O", 0.6225, 0.6367, 0.9111], ["O", 0.2319, 0.4684, 0.7481], ["O", 0.6651, 0.8951, 0.904], ["La", 0.2177, 0.8843, 0.9496], ["O", 0.2378, 0.4812, 0.1237], ["O", 0.6635, 0.5688, 0.1421], ["O", 0.4711, 0.8314, 0.5721], ["O", 0.781, 0.0503, 0.0256], ["O", 0.4293, 0.8694, 0.0211], ["O", 0.15, 0.3867, 0.5403], ["O", 0.8072, 0.2736, 0.4608], ["O", 0.0491, 0.335, 0.0825], ["O", 0.0597, 0.5585, 0.2569], ["O", 0.662, 0.9932, 0.6776], ["O", 0.0571, 0.9944, 0.9023], ["O", 0.267, 0.1175, 0.0512], ["O", 0.4752, 0.4028, 0.183]]}, "structure_after_r2scan": {"lattice_angstrom": [[11.399, 0.019, 0.13], [0.019, 11.388, -0.05], [0.13, -0.05, 11.555]], "sites_fractional": [["O", 0.2859, 0.036, 0.825], ["Ta", 0.4285, 0.9233, 0.1798], ["Ta", 0.9841, 0.1023, 0.8027], ["O", 0.2661, 0.4377, 0.3429], ["Ta", 0.2626, 0.084, 0.6563], ["O", 0.882, 0.8162, 0.9881], ["O", 0.6984, 0.6837, 0.3443], ["Ta", 0.8091, 0.9057, 0.5962], ["O", 0.5523, 0.3499, 0.782], ["O", 0.0489, 0.8117, 0.3365], ["Ta", 0.521, 0.1532, 0.2976], ["O", 0.3496, 0.3425, 0.9234], ["O", 0.2572, 0.9075, 0.1762], ["O", 0.9061, 0.2158, 0.8957], ["O", 0.8911, 0.6431, 0.815], ["Ta", 0.5523, 0.7856, 0.9336], ["O", 0.2535, 0.1769, 0.5183], ["O", 0.5573, 0.6191, 0.5563], ["Ta", 0.588, 0.6889, 0.2305], ["O", 0.6291, 0.4003, 0.5241], ["O", 0.7921, 0.4282, 0.8973], ["Ta", 0.6474, 0.4039, 0.1464], ["O", 0.5076, 0.5716, 0.3365], ["O", 0.4463, 0.6429, 0.1326], ["O", 0.107, 0.1601, 0.7133], ["O", 0.4279, 0.2657, 0.374], ["O", 0.4263, 0.0574, 0.6193], ["O", 0.3868, 0.3877, 0.5883], ["O", 0.4927, 0.1296, 0.9323], ["O", 0.1154, 0.0402, 0.3598], ["Ta", 0.8511, 0.6402, 0.6562], ["O", 0.6928, 0.8889, 0.4862], ["Ta", 0.6363, 0.4761, 0.8488], ["O", 0.65, 0.243, 0.2404], ["O", 0.2686, 0.672, 0.2882], ["O", 0.729, 0.5074, 0.709], ["O", 0.4856, 0.8234, 0.2891], ["Ta", 0.5533, 0.9678, 0.5562], ["O", 0.8034, 0.56, 0.5136], ["Ta", 0.9852, 0.6911, 0.9407], ["O", 0.1895, 0.2431, 0.245], ["O", 0.721, 0.4355, 0.3137], ["O", 0.606, 0.387, 0.9927], ["O", 0.8146, 0.3455, 0.1217], ["O", 0.928, 0.3904, 0.6405], ["Ta", 0.8334, 0.2922, 0.2974], ["Ta", 0.1923, 0.0758, 0.2163], ["O", 0.0936, 0.7425, 0.0773], ["O", 0.0356, 0.3996, 0.8375], ["Ta", 0.9323, 0.3808, 0.9652], ["Ta", 0.3791, 0.3947, 0.7649], ["O", 0.8764, 0.01, 0.7193], ["Ta", 0.9597, 0.9869, 0.3126], ["O", 0.844, 0.9046, 0.215], ["O", 0.1972, 0.9405, 0.6182], ["Ta", 0.3426, 0.1729, 0.9155], ["O", 0.5714, 0.071, 0.4211], ["O", 0.9668, 0.5434, 0.0111], ["Ta", 0.2987, 0.3291, 0.4714], ["O", 0.5514, 0.0356, 0.169], ["O", 0.7412, 0.7622, 0.6745], ["O", 0.9323, 0.7833, 0.5894], ["O", 0.033, 0.5984, 0.6347], ["O", 0.366, 0.0653, 0.2698], ["Ta", 0.3696, 0.5261, 0.2229], ["Ta", 0.1215, 0.7051, 0.2326], ["O", 0.1109, 0.7423, 0.8535], ["O", 0.0535, 0.0151, 0.1563], ["La", 0.6787, 0.1213, 0.8524], ["O", 0.9045, 0.9719, 0.4686], ["Ta", 0.6519, 0.5409, 0.4391], ["Ta", 0.4451, 0.6838, 0.6585], ["O", 0.8812, 0.131, 0.2853], ["La", 0.1354, 0.771, 0.5415], ["Ta", 0.7721, 0.9077, 0.0704], ["Ta", 0.1223, 0.3941, 0.2121], ["O", 0.4664, 0.5486, 0.7685], ["O", 0.2976, 0.6656, 0.6091], ["O", 0.6336, 0.8051, 0.1057], ["O", 0.3316, 0.2291, 0.7463], ["Ta", 0.0811, 0.4476, 0.6797], ["O", 0.9801, 0.3575, 0.3043], ["O", 0.4609, 0.7818, 0.8014], ["Ta", 0.7704, 0.3546, 0.602], ["O", 0.7448, 0.2314, 0.6946], ["O", 0.6182, 0.6338, 0.9152], ["O", 0.2336, 0.4722, 0.7498], ["O", 0.6634, 0.8966, 0.9061], ["La", 0.2069, 0.894, 0.9608], ["O", 0.2449, 0.4831, 0.127], ["O", 0.6671, 0.5669, 0.1396], ["O", 0.4696, 0.8305, 0.5738], ["O", 0.7754, 0.0569, 0.0223], ["O", 0.4247, 0.867, 0.0202], ["O", 0.1519, 0.3857, 0.5455], ["O", 0.8139, 0.2776, 0.459], ["O", 0.0543, 0.3382, 0.0793], ["O", 0.0583, 0.5588, 0.2528], ["O", 0.6594, 0.9945, 0.6745], ["O", 0.0488, 0.002, 0.9005], ["O", 0.2615, 0.1105, 0.0485], ["O", 0.4788, 0.4026, 0.1866]]}, "run_times": ["r²SCAN and HSE06 on the channel's crystal in our DFT code (8 atoms): 26 s on 16 vCPUs (Intel Xeon).", "melt, quench and vibrations of the glass with PET-MAD, 6 runs (102 atoms): 1,970 to 2,643 s each on 4 vCPUs (AMD EPYC).", "r²SCAN relaxation of the glass in our DFT code, 6 runs (102 atoms): 142 to 890 s each on 16 vCPUs (AMD EPYC, Intel Xeon).", "levels of the glass in our DFT code, once with HSE06 and twice with dielectric-dependent PBE0, 6 runs (102 atoms): 246 to 553 s each on 16 vCPUs (AMD EPYC).", "melt and quench of the insulator on the channel with PET-MAD, 10 runs (206 atoms): 891 to 1,404 s each on 16 vCPUs (AMD EPYC).", "r²SCAN relaxation of the stack in our DFT code, 10 runs (206 atoms): 92 to 307 s each on 16 vCPUs (AMD EPYC, Intel Xeon)."]}